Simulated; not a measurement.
{"formula": "Ca2MgSi2O7", "space_group": "P-42_1m", "property": "relaxed structure and ground state", "method": {"name": "r²SCAN", "program": "dft", "in_general": "The crystal is relaxed with density functional theory in a plane-wave PAW code, using r²SCAN, a meta-GGA functional, with spin. DFT starts from a learned potential's guess (PET-MAD or PET-OMat) where that lies near the starting structure, and from the starting structure too where the guess goes far. A few collinear magnetic orders are tried wherever a moment survives, and the relaxation keeps the starting symmetry unless such an order lowers it. All this is at 0 K, for perfectly ordered crystals, without zero-point energy, spin–orbit coupling, a Hubbard U or long-range dispersion forces."}, "structure": {"cell": {"a": 7.821, "c": 4.984}, "sites": [["Ca", "4e", 0.1682, 0.6682, 0.4956], ["Mg", "2a", 0, 0, 0], ["Si", "4e", 0.3591, 0.8591, 0.0689], ["O", "2c", 0, 0.5, 0.8143], ["O", "4e", 0.3582, 0.8582, 0.7477], ["O", "8f", 0.0819, 0.1847, 0.7812]], "relaxed_in": "r²SCAN", "starting_structure": "a calculated one from the Materials Project", "before_relaxation": {"space_group": "P-42_1m", "cell": {"a": 7.908, "c": 5.053}, "sites": [["Ca", "4e", 0.1699, 0.6699, 0.4973], ["Mg", "2a", 0, 0, 0], ["Si", "4e", 0.3591, 0.8591, 0.0693], ["O", "2c", 0, 0.5, 0.8135], ["O", "4e", 0.3573, 0.8573, 0.7495], ["O", "8f", 0.082, 0.1848, 0.7809]]}}, "values": {"volume_Å3_per_atom": 12.7, "density_g_per_cm3": 2.97, "formation_energy_eV_per_atom": -3.221, "cohesive_energy_eV_per_atom": 6.15, "band_gap_eV": 5.23, "least_direct_gap_eV": 5.7, "magnetic_order": "none"}, "notes_on_the_results": {"notes": ["Relaxed Ca₂MgSi₂O₇: space group P-42_1m, 24 atoms in the primitive cell, 12.70 Å³ per atom, 2.97 g/cm³", "Neighbours: Ca has 8 O at 2.40 to 2.72 Å. Mg has 4 O at 1.92 Å [MgO₄ tetrahedron]. Si has 4 O (1 at 1.60, 2 at 1.62 and 1 at 1.66 Å) [SiO₄ tetrahedron, angles 102 to 117°]. O1 has 2 Si at 1.66 Å (139° apart) and 2 Ca at 2.45 Å. O2 has 1 Si at 1.60 Å and 3 Ca (1 at 2.45 and 2 at 2.72 Å). O3 has 1 Si at 1.62 Å, 1 Mg at 1.92 Å and 2 Ca at 2.40 and 2.68 Å. The shortest Ca–Si distance is 3.00 Å, Mg–Si 3.04 Å, Si–Si 3.12 Å, Ca–Ca 3.72 Å and Ca–Mg 3.82 Å.", "Formation energy: −3.221 eV per atom, from fcc Ca (space group Fm-3m), hcp Mg (space group P6_3/mmc), Si (space group Fd-3m) and O₂ molecules.", "Magnetism: no moments survive from a start with parallel spins.", "Band gap (r²SCAN): 5.23 eV, indirect, from Z to Γ. The least direct gap is 5.70 eV, at Γ."]}, "run_times": {"this_calculation": ["The learned potential PET-MAD, first guess at the structure, which DFT may not use (24 atoms): 12 s on 4 vCPUs (Intel Xeon).", "r²SCAN single point, 2 runs (24 atoms): 20 s (128 k-points) and 37 s (45 k-points, spin-polarised) on 4 vCPUs.", "r²SCAN relaxation (24 atoms, 45 k-points, 5 steps): 13 s on 16 vCPUs (AMD EPYC).", "r²SCAN single point with band energies, 2 runs (24 atoms, 45 k-points): 17 s (bands at 13 k-points) and 37 s (bands at 43 k-points) on 4 vCPUs.", "Together these used 12 vCPU-minutes."]}}